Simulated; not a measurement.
{"formula": "Li4SnSe4", "space_group": "Pnma", "property": "spin–orbit splittings at the band edges", "method": {"name": "r²SCAN with spin–orbit coupling", "program": "dft", "known_error": "In our tests on 11 semiconductors with no atom heavier than tellurium, r²SCAN's split-off energies were typically 5% under the measured ones (in Carrier and Wei, arXiv:cond-mat/0403409), while its gaps are usually too narrow, and its spin splittings have had only one test against measurement (Sakano et al., arXiv:1205.3005)."}, "notes": ["The bands, and so the gap, were made self-consistent with spin–orbit coupling, with no atom moved.", "The crystal has an inversion, which with time reversal keeps every level twofold, so no band's spins are split.", "Coordinates of k are in the reciprocal axes of the conventional cell.", "The remaining notes are on the crystal's structure and ground state.", "The gap in r²SCAN is typically 20 to 30% too narrow, by our tests."], "caution": "The crystal's structure or ground state is in some doubt; see the notes after the results.", "structure": {"cell": {"a": 14.972, "b": 8.291, "c": 6.67}, "sites": [["Li", "4a", 0, 0, 0], ["Li", "4c", 0.0879, 0.25, 0.3782], ["Li", "8d", 0.1767, 0.5043, 0.8218], ["Sn", "4c", 0.4081, 0.25, 0.857], ["Se", "4c", 0.0692, 0.25, 0.7697], ["Se", "4c", 0.4174, 0.25, 0.2357], ["Se", "8d", 0.1607, 0.0027, 0.2141]], "relaxed_in": "r²SCAN", "starting_structure": "a measured one from the Crystallography Open Database"}, "values": {"r²SCAN_gap_without_the_coupling_eV": 2.11, "r²SCAN_gap_with_the_coupling_eV": 2.02, "valence_top_at": "Γ", "conduction_bottom_at": "near k = (0, 0, 0.35)", "valence_spin_splitting_meV": 0, "valence_spin_splitting_coefficient_α_eV_Å": 0, "conduction_spin_splitting_meV": 0, "conduction_spin_splitting_coefficient_α_eV_Å": 0}, "ground_state": {"method": "r²SCAN", "program": "dft", "energy_above_hull_meV_per_atom": 0, "magnetic_order": "none"}, "notes_on_the_results": {"notes": ["Without the coupling, neither edge is a threefold level that lies clear of the other bands, so no split-off energy is given.", "The remaining notes are on the crystal's structure and ground state.", "Learned potentials relaxed some other structures of this formula and put them higher, and DFT didn't calculate them, so one may still be lower."]}, "run_times": {"this_property": ["r²SCAN+SOC single point with band energies (36 atoms, 12 k-points, with a search for the band edges over many further k-points): 51 s on 16 vCPUs (AMD EPYC)."]}}